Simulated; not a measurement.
{"formula": "GdMnO3", "space_group": "Pnma", "property": "sound speeds, the Debye temperature, and rough estimates of the thermal conductivity", "method": {"name": "Christoffel's equation for sound, starting from the crystal as relaxed in rVV10", "program": "VASP 6.6.1", "run_in": "rVV10", "by_quantity": ["Debye temperature, longitudinal speed of sound, transverse speed of sound: rVV10, from the elastic constants"], "in_general": "The elastic constants, from strained cells in the ground state's own method, give the speeds and the Debye temperature. Cahill's model gives the conductivity of a glass, and Slack's formula a rough one for the crystal, with no scattering calculated and the anharmonicity guessed from Poisson's ratio. In our test on 51 measured crystals, with r²SCAN's elastic constants, Slack's was typically off by a factor of 2.6, either way. The ground state's own program gives the stresses. Our own scripts fit the elastic constants to them, and apply the published formulas."}, "structure": {"cell": {"a": 6.002, "b": 7.431, "c": 5.344}, "sites": [["Gd", "4c", 0.086, 0.25, 0.4818], ["Mn", "4a", 0, 0, 0], ["O", "4c", 0.4693, 0.25, 0.6049], ["O", "8d", 0.1689, 0.5508, 0.7031]], "relaxed_in": "rVV10", "starting_structure": "a measured one from the Crystallography Open Database"}, "values": {"longitudinal_sound_speed_of_a_polycrystal_in_km/s": 5.68, "shear_sound_speed_of_a_polycrystal_in_km/s": 3.05, "Debye_mean_of_the_sound_speeds_in_km/s": 3.38, "highest_sound_speed_in_any_direction_in_km/s": 6.39, "lowest_sound_speed_in_any_direction_in_km/s": 2.67, "acoustic_impedance_of_a_polycrystal_in_MRayl": 41.2, "Debye_temperature_from_the_elastic_constants_in_K": 441, "least_lattice_thermal_conductivity_at_300_K_by_Cahill's_model_in_W/(m_K)": 1.08, "lattice_thermal_conductivity_at_300_K_by_Slack's_formula_in_W/(m_K)": 4.7}, "notes_on_the_results": {"notes": ["Sound, from the elastic constants by VASP's rVV10: in a polycrystal 5.68 km/s lengthwise and 3.05 in shear, from a bulk modulus of 144 GPa, a shear modulus of 67.6 GPa and a density of 7.25 g/cm³. Its acoustic impedance is 41.2 MRayl.", "The three waves' speeds in km/s are 4.93, 3.42 and 2.78 along a; 6.39, 3.42 and 3.41 along b; 5.52, 3.41 and 2.78 along c. Over all directions they range from 2.67 to 6.39.", "Debye temperature: 441 K, from a mean speed of 3.38 km/s, which is over the single crystal's directions and weights the slowest waves most.", "Cahill's model gives 1.08 W/(m K) at 300 K for the conductivity that its lattice would have as a glass, which is roughly the least that it could have.", "Slack's formula gives 4.7 W/(m K) at 300 K, for 20 atoms in the primitive cell and a Grüneisen parameter of 1.75, which is only guessed from Poisson's ratio, 0.30. No scattering of phonons was calculated."]}, "run_times": {"this_calculation": ["The learned potential PET-OMat, finite-difference Hessian to precondition DFT's relaxation, 7 runs (20 atoms): 17 to 20 s each on 4 vCPUs (AMD EPYC), summing to 2.2 min.", "VASP, rVV10 relaxation in a fixed cell for the elastic constants, 7 runs (20 atoms, 240 k-points, spin-polarised): from 24 min (2 steps) to 1.9 h (4 steps) on 32 vCPUs, summing to 9.6 h.", "Together these used 307 vCPU-hours."]}}